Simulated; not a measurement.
{"formula": "IrAuSn4", "space_group": "P4/mmm", "property": "Mössbauer parameters", "of": {"nucleus": "197Au"}, "method": {"name": "r²SCAN", "program": "dft", "known_error": "Those of linear gold(I) were 11 to 38% too small, and those of square-planar gold(III) up to 1.9 mm/s off, most of all where the measured one is near zero."}, "notes": ["Spin–orbit coupling is left out, which can move the gradients at and beside Ir, Au and Sn. In our tests it moved some heavy elements' by next to nothing, and Bi's in Bi₂Se₃ by over half.", "The line was fitted to shifts from −1.47 to +2.45 mm/s, so one outside that range may be further off.", "The remaining notes are on the crystal's structure and ground state.", "r²SCAN puts grey tin, the reference for Sn, about 0.1 eV per atom too far below white tin, the metal (against the real difference in Mehl et al., arXiv:2010.07168). So a metal's formation energy can be about 0.1 eV too high for each Sn atom, as our fit to measured intermetallics also finds, with a wide scatter. That changes its energy above the hull only where elemental Sn is a competing phase."], "structure": {"cell": {"a": 4.603, "c": 6.552}, "sites": [["Ir", "1a", 0, 0, 0], ["Au", "1d", 0.5, 0.5, 0.5], ["Sn", "4i", 0, 0.5, 0.2382]], "relaxed_in": "r²SCAN", "starting_structure": "a calculated one from the Alexandria database"}, "values": {"sites": {"Au": {"isomer_shift_mm_per_s": null, "quadrupole_splitting_mm_per_s": -0.24, "Vzz_1e21_V_per_m2": -2.22, "asymmetry": 0, "Vzz_axis": "along c"}}}, "ground_state": {"method": "r²SCAN", "program": "dft", "energy_above_hull_meV_per_atom": 27, "magnetic_order": "none"}, "notes_on_the_results": {"notes": ["The parameters are for atoms at rest. Velocities are for the γ ray of 77.3 keV. The splitting has the sign of eQVzz, for the ground level's tabulated quadrupole moment Q of +547 mb (Stone, IAEA, INDC(NDS)-0833, 2021).", "At Au the isomer shift comes out as +3.32 mm/s.", "By Löwdin's projections in the DFT code, Au's d orbitals hold 9.57 electrons, and dxy + dx²−y² − (dxz + dyz)/2 − dz² is +0.02, with z along the axis of Vzz. These counts move charge from anions to cations, so they compare only between sites with like neighbours, and to about 0.03 electron. A positive imbalance makes Vzz more positive, but uneven p orbitals, which aren't counted, often outweigh it.", "The isomer shift is against a source in Pt, from the density at the nucleus by a straight line that is fitted to the measured shifts of 12 sites. It misses those by nearly a fifth of their range, so the shift isn't given as a value."]}, "run_times": {"this_property": ["r²SCAN single point with electric field gradients (6 atoms, 2,916 k-points): 41 s on 4 vCPUs (Intel Xeon).", "r²SCAN single point with electric field gradients on a coarser k-mesh as a check (6 atoms, 1,372 k-points): 30 s on 4 vCPUs (Intel Xeon).", "r²SCAN single point (6 atoms, 640 k-points): 15 s on 4 vCPUs (AMD EPYC).", "Together these used 5.7 vCPU-minutes."]}}